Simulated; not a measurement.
{"material": "amorphous Ga₀.₆Ta₀.₄O₁.₁₆N₀.₅ on GaN", "family": "amorphous insulators on GaN and silicon carbide", "design": {"channel": "GaN", "host": "Ga", "guest": "Ta", "share": 0.4, "nitrogen": 0.3}, "what": "one periodic stack of amorphous Ga₀.₆Ta₀.₄O₁.₁₆N₀.₅ and GaN(0001), with two interfaces", "formula": "Ga147Ta18H18N145O57", "method": "Quenched from the melt with the learned potential PET-MAD, and partly relaxed in r²SCAN with the channel's inner planes held. The barriers use this stack's line-up, HSE06 edges for the channel, and dielectric-dependent PBE0 edges for the vibrating glass. The channel is two mirrored halves, whose backs are capped with hydrogen and face each other across a gap.", "check_against_measurements": {"summary": "Barriers for holes were compared with 18 photoemission values from three groups, mostly of simple oxides on GaN. A change of insulator within one group's values was 0.63 eV off, against 1.03 eV for predicting no change, but among the metal oxides alone it was hardly better than predicting no change. Barriers for electrons failed the same check (1.6 eV off, no better than no change), and oxynitrides, the interface's own dipole and the other properties are unchecked.", "properties": {"barrier for holes": {"bar": "missed, with an error in a change of 0.63 eV, where 0.5 was allowed and predicting no change gives 1.03", "least_change_taken_as_resolved": "0.65 eV"}}, "failed": {"barrier for electrons": "an error in a change of 1.63 eV, against a bar of 0.50 and 1.60 for predicting no change"}}, "known_limit": "Against 12 measured cases on GaN and SiC, ten of this method's conduction edges were within about 0.8 eV, as often high as low. MgO's was about 3 eV too low, and that of an oxide of Al and Ti 1.5 eV too high. So a change in the barrier for electrons between insulators was no better than predicting none.", "caveats": ["By our own rule, a cell is partly crystallised if its cations' strongest Bragg peak is over half a perfect crystal's. Glassy ones have 0.15 to 0.4 of it, and some lie between.", "The hybrid's gaps of these glasses can miss those of real films by about 2 eV either way. Silica's is 9.9 eV against a measured 8.9 (Afanas'ev and Stesmans, 2000), and MgO's barriers on GaN are 2.3 eV for holes and 0.1 for electrons, against a measured 1.2 and 2.8 (Supardan and colleagues, 2019)."], "against_photoemission": "This very pair wasn't compared. In the check's Ga₂O₃ on GaN, the insulator's conduction edge over the channel's valence edge is 0.38 eV below one group's measured value, and the barrier for holes is within 0.1 eV of one group's measured value. Nitrogen moves the valence edge, and this design may miss by another amount.", "quench_ps": 13.8, "partly_crystallised": false, "strongest_bragg_peak_of_the_cations": 0.205, "barriers_ev": {"electrons": 1.083, "holes": 0.194}, "r2scan_gap_at_one_k_point_ev": 1.704, "largest_force_left_ev_angstrom": 0.068, "structure_from_learned_potential": {"lattice_angstrom": [[9.567, 5.524, 0.0], [-9.567, 5.524, 0.0], [0.0, 0.0, 46.663]], "sites_fractional": [["Ga", 0.9988, 0.5019, 0.6018], ["Ga", 0.1681, 0.8376, 0.6012], ["Ga", 0.0036, 0.006, 0.6033], ["Ga", 0.1681, 0.3332, 0.6015], ["Ga", 0.3328, 0.6678, 0.5997], ["Ga", 0.3353, 0.1728, 0.6005], ["Ga", 0.5085, 0.5062, 0.6016], ["Ga", 0.6689, 0.8425, 0.6001], ["Ga", 0.4996, 0.0044, 0.5999], ["Ga", 0.6668, 0.3331, 0.5985], ["Ga", 0.8339, 0.6756, 0.6016], ["Ga", 0.8366, 0.1733, 0.6018], ["N", 0.1641, 0.6673, 0.5874], ["N", 0.3335, 0.005, 0.5868], ["N", 0.1668, 0.1672, 0.5873], ["N", 0.3364, 0.501, 0.5885], ["N", 0.4998, 0.8367, 0.5869], ["N", 0.5024, 0.3383, 0.5864], ["N", 0.6681, 0.6748, 0.5871], ["N", 0.8388, 0.0073, 0.5882], ["N", 0.6693, 0.1681, 0.5865], ["N", 0.8337, 0.5058, 0.5879], ["N", 0.0014, 0.8394, 0.588], ["N", 0.0037, 0.3376, 0.588], ["Ga", 0.1658, 0.6665, 0.5457], ["Ga", 0.3332, 0.0006, 0.5454], ["Ga", 0.1662, 0.166, 0.5457], ["Ga", 0.3339, 0.4997, 0.546], ["Ga", 0.5002, 0.8338, 0.5452], ["Ga", 0.4999, 0.334, 0.5451], ["Ga", 0.6668, 0.6674, 0.5455], ["Ga", 0.8349, 0.0013, 0.546], ["Ga", 0.6672, 0.1665, 0.5451], ["Ga", 0.8339, 0.5014, 0.5458], ["Ga", 0.0002, 0.8345, 0.5461], ["Ga", 0.0006, 0.3338, 0.546], ["N", 0.0, 0.5, 0.5319], ["N", 0.1667, 0.8333, 0.5319], ["N", 0.0, 0.0, 0.5319], ["N", 0.1667, 0.3333, 0.5319], ["N", 0.3333, 0.6667, 0.5319], ["N", 0.3333, 0.1667, 0.5319], ["N", 0.5, 0.5, 0.5319], ["N", 0.6667, 0.8333, 0.5319], ["N", 0.5, 0.0, 0.5319], ["N", 0.6667, 0.3333, 0.5319], ["N", 0.8333, 0.6667, 0.5319], ["N", 0.8333, 0.1667, 0.5319], ["Ga", 0.0, 0.5, 0.49], ["Ga", 0.1667, 0.8333, 0.49], ["Ga", 0.0, 0.0, 0.49], ["Ga", 0.1667, 0.3333, 0.49], ["Ga", 0.3333, 0.6667, 0.49], ["Ga", 0.3333, 0.1667, 0.49], ["Ga", 0.5, 0.5, 0.49], ["Ga", 0.6667, 0.8333, 0.49], ["Ga", 0.5, 0.0, 0.49], ["Ga", 0.6667, 0.3333, 0.49], ["Ga", 0.8333, 0.6667, 0.49], ["Ga", 0.8333, 0.1667, 0.49], ["N", 0.1667, 0.6667, 0.4762], ["N", 0.3333, 1.0, 0.4762], ["N", 0.1667, 0.1667, 0.4762], ["N", 0.3333, 0.5, 0.4762], ["N", 0.5, 0.8333, 0.4762], ["N", 0.5, 0.3333, 0.4762], ["N", 0.6667, 0.6667, 0.4762], ["N", 0.8333, 1.0, 0.4762], ["N", 0.6667, 0.1667, 0.4762], ["N", 0.8333, 0.5, 0.4762], ["N", 0.0, 0.8333, 0.4762], ["N", 1.0, 0.3333, 0.4762], ["Ga", 0.1667, 0.6667, 0.4343], ["Ga", 0.3333, 1.0, 0.4343], ["Ga", 0.1667, 0.1667, 0.4343], ["Ga", 0.3333, 0.5, 0.4343], ["Ga", 0.5, 0.8333, 0.4343], ["Ga", 0.5, 0.3333, 0.4343], ["Ga", 0.6667, 0.6667, 0.4343], ["Ga", 0.8333, 1.0, 0.4343], ["Ga", 0.6667, 0.1667, 0.4343], ["Ga", 0.8333, 0.5, 0.4343], ["Ga", 0.0, 0.8333, 0.4343], ["Ga", 1.0, 0.3333, 0.4343], ["N", 0.0, 0.5, 0.4206], ["N", 0.1667, 0.8333, 0.4206], ["N", 0.0, 0.0, 0.4206], ["N", 0.1667, 0.3333, 0.4206], ["N", 0.3333, 0.6667, 0.4206], ["N", 0.3333, 0.1667, 0.4206], ["N", 0.5, 0.5, 0.4206], ["N", 0.6667, 0.8333, 0.4206], ["N", 0.5, 0.0, 0.4206], ["N", 0.6667, 0.3333, 0.4206], ["N", 0.8333, 0.6667, 0.4206], ["N", 0.8333, 0.1667, 0.4206], ["Ga", 0.0, 0.5, 0.3786], ["Ga", 0.1667, 0.8333, 0.3786], ["Ga", 0.0, 0.0, 0.3786], ["Ga", 0.1667, 0.3333, 0.3786], ["Ga", 0.3333, 0.6667, 0.3786], ["Ga", 0.3333, 0.1667, 0.3786], ["Ga", 0.5, 0.5, 0.3786], ["Ga", 0.6667, 0.8333, 0.3786], ["Ga", 0.5, 0.0, 0.3786], ["Ga", 0.6667, 0.3333, 0.3786], ["Ga", 0.8333, 0.6667, 0.3786], ["Ga", 0.8333, 0.1667, 0.3786], ["N", 0.1667, 0.6667, 0.3649], ["N", 0.3333, 1.0, 0.3649], ["N", 0.1667, 0.1667, 0.3649], ["N", 0.3333, 0.5, 0.3649], ["N", 0.5, 0.8333, 0.3649], ["N", 0.5, 0.3333, 0.3649], ["N", 0.6667, 0.6667, 0.3649], ["N", 0.8333, 1.0, 0.3649], ["N", 0.6667, 0.1667, 0.3649], ["N", 0.8333, 0.5, 0.3649], ["N", 0.0, 0.8333, 0.3649], ["N", 1.0, 0.3333, 0.3649], ["H", 0.3333, 1.0, 0.3431], ["H", 0.1667, 0.1667, 0.3431], ["H", 0.3333, 0.5, 0.3431], ["H", 0.5, 0.8333, 0.3431], ["H", 0.6667, 0.6667, 0.3431], ["H", 0.6667, 0.1667, 0.3431], ["H", 0.8333, 0.5, 0.3431], ["H", 0.0, 0.8333, 0.3431], ["H", 1.0, 0.3333, 0.3431], ["Ga", 0.0002, 0.4977, 0.0009], ["Ga", 0.1664, 0.8344, 0.9999], ["Ga", 0.9932, 0.9929, 0.9993], ["Ga", 0.1665, 0.3331, 0.0022], ["Ga", 0.3293, 0.6668, 0.0005], ["Ga", 0.3314, 0.1657, 0.0005], ["Ga", 0.4979, 0.4974, 0.9997], ["Ga", 0.6626, 0.8311, 0.0006], ["Ga", 0.5018, 0.003, 0.0003], ["Ga", 0.6626, 0.3336, 0.0028], ["Ga", 0.8322, 0.6633, 0.9976], ["Ga", 0.8329, 0.1674, 0.0007], ["N", 0.1655, 0.6688, 0.0146], ["N", 0.3332, 0.0002, 0.0134], ["N", 0.1612, 0.1623, 0.0133], ["N", 0.3339, 0.5015, 0.0141], ["N", 0.4976, 0.8333, 0.0142], ["N", 0.4946, 0.3308, 0.0149], ["N", 0.6661, 0.6641, 0.0129], ["N", 0.8308, 0.9993, 0.0134], ["N", 0.6672, 0.168, 0.0147], ["N", 0.8327, 0.4994, 0.0138], ["N", 0.9967, 0.8295, 0.0137], ["N", 0.9992, 0.3309, 0.0145], ["Ga", 0.1669, 0.6675, 0.0559], ["Ga", 0.3332, 0.9997, 0.0555], ["Ga", 0.1657, 0.1655, 0.0555], ["Ga", 0.3343, 0.5009, 0.0558], ["Ga", 0.4998, 0.8333, 0.0558], ["Ga", 0.4989, 0.3331, 0.0563], ["Ga", 0.6671, 0.666, 0.0551], ["Ga", 0.8334, 1.0, 0.0555], ["Ga", 0.6668, 0.1665, 0.0562], ["Ga", 0.8339, 0.501, 0.0556], ["Ga", 0.9993, 0.8323, 0.0553], ["Ga", 0.9997, 0.3332, 0.0561], ["N", 0.0, 0.5, 0.0694], ["N", 0.1667, 0.8333, 0.0694], ["N", 0.0, 0.0, 0.0694], ["N", 0.1667, 0.3333, 0.0694], ["N", 0.3333, 0.6667, 0.0694], ["N", 0.3333, 0.1667, 0.0694], ["N", 0.5, 0.5, 0.0694], ["N", 0.6667, 0.8333, 0.0694], ["N", 0.5, 0.0, 0.0694], ["N", 0.6667, 0.3333, 0.0694], ["N", 0.8333, 0.6667, 0.0694], ["N", 0.8333, 0.1667, 0.0694], ["Ga", 0.0, 0.5, 0.1113], ["Ga", 0.1667, 0.8333, 0.1113], ["Ga", 0.0, 0.0, 0.1113], ["Ga", 0.1667, 0.3333, 0.1113], ["Ga", 0.3333, 0.6667, 0.1113], ["Ga", 0.3333, 0.1667, 0.1113], ["Ga", 0.5, 0.5, 0.1113], ["Ga", 0.6667, 0.8333, 0.1113], ["Ga", 0.5, 0.0, 0.1113], ["Ga", 0.6667, 0.3333, 0.1113], ["Ga", 0.8333, 0.6667, 0.1113], ["Ga", 0.8333, 0.1667, 0.1113], ["N", 0.1667, 0.6667, 0.125], ["N", 0.3333, 1.0, 0.125], ["N", 0.1667, 0.1667, 0.125], ["N", 0.3333, 0.5, 0.125], ["N", 0.5, 0.8333, 0.125], ["N", 0.5, 0.3333, 0.125], ["N", 0.6667, 0.6667, 0.125], ["N", 0.8333, 1.0, 0.125], ["N", 0.6667, 0.1667, 0.125], ["N", 0.8333, 0.5, 0.125], ["N", 0.0, 0.8333, 0.125], ["N", 1.0, 0.3333, 0.125], ["Ga", 0.1667, 0.6667, 0.167], ["Ga", 0.3333, 1.0, 0.167], ["Ga", 0.1667, 0.1667, 0.167], ["Ga", 0.3333, 0.5, 0.167], ["Ga", 0.5, 0.8333, 0.167], ["Ga", 0.5, 0.3333, 0.167], ["Ga", 0.6667, 0.6667, 0.167], ["Ga", 0.8333, 1.0, 0.167], ["Ga", 0.6667, 0.1667, 0.167], ["Ga", 0.8333, 0.5, 0.167], ["Ga", 0.0, 0.8333, 0.167], ["Ga", 1.0, 0.3333, 0.167], ["N", 0.0, 0.5, 0.1807], ["N", 0.1667, 0.8333, 0.1807], ["N", 0.0, 0.0, 0.1807], ["N", 0.1667, 0.3333, 0.1807], ["N", 0.3333, 0.6667, 0.1807], ["N", 0.3333, 0.1667, 0.1807], ["N", 0.5, 0.5, 0.1807], ["N", 0.6667, 0.8333, 0.1807], ["N", 0.5, 0.0, 0.1807], ["N", 0.6667, 0.3333, 0.1807], ["N", 0.8333, 0.6667, 0.1807], ["N", 0.8333, 0.1667, 0.1807], ["Ga", 0.0, 0.5, 0.2226], ["Ga", 0.1667, 0.8333, 0.2226], ["Ga", 0.0, 0.0, 0.2226], ["Ga", 0.1667, 0.3333, 0.2226], ["Ga", 0.3333, 0.6667, 0.2226], ["Ga", 0.3333, 0.1667, 0.2226], ["Ga", 0.5, 0.5, 0.2226], ["Ga", 0.6667, 0.8333, 0.2226], ["Ga", 0.5, 0.0, 0.2226], ["Ga", 0.6667, 0.3333, 0.2226], ["Ga", 0.8333, 0.6667, 0.2226], ["Ga", 0.8333, 0.1667, 0.2226], ["N", 0.1667, 0.6667, 0.2363], ["N", 0.3333, 1.0, 0.2363], ["N", 0.1667, 0.1667, 0.2363], ["N", 0.3333, 0.5, 0.2363], ["N", 0.5, 0.8333, 0.2363], ["N", 0.5, 0.3333, 0.2363], ["N", 0.6667, 0.6667, 0.2363], ["N", 0.8333, 1.0, 0.2363], ["N", 0.6667, 0.1667, 0.2363], ["N", 0.8333, 0.5, 0.2363], ["N", 0.0, 0.8333, 0.2363], ["N", 1.0, 0.3333, 0.2363], ["H", 0.3333, 1.0, 0.2582], ["H", 0.1667, 0.1667, 0.2582], ["H", 0.3333, 0.5, 0.2582], ["H", 0.5, 0.8333, 0.2582], ["H", 0.6667, 0.6667, 0.2582], ["H", 0.6667, 0.1667, 0.2582], ["H", 0.8333, 0.5, 0.2582], ["H", 0.0, 0.8333, 0.2582], ["H", 1.0, 0.3333, 0.2582], ["Ga", 0.6682, 0.4762, 0.9359], ["Ga", 0.4557, 0.9319, 0.768], ["O", 0.4809, 0.5992, 0.7449], ["O", 0.9383, 0.0751, 0.7025], ["O", 0.646, 0.106, 0.906], ["N", 0.5736, 0.1181, 0.7546], ["N", 0.463, 0.3594, 0.7349], ["O", 0.3831, 0.7901, 0.7413], ["O", 0.0861, 0.6288, 0.9114], ["O", 0.5891, 0.6487, 0.8615], ["Ga", 0.6125, 0.5469, 0.7266], ["Ga", 0.538, 0.9456, 0.8867], ["O", 0.1187, 0.9026, 0.9043], ["Ta", 0.6866, 0.1976, 0.9414], ["N", 0.118, 0.9991, 0.8105], ["O", 0.5165, 0.8652, 0.6833], ["Ta", 0.1741, 0.4957, 0.9395], ["N", 0.0367, 0.5159, 0.9616], ["O", 0.6606, 0.321, 0.639], ["O", 0.3731, 0.8655, 0.9089], ["O", 0.2456, 0.7826, 0.6943], ["Ga", 0.9002, 0.6016, 0.7117], ["N", 0.9724, 0.9539, 0.9583], ["N", 0.4937, 0.3363, 0.9112], ["O", 0.3196, 0.9273, 0.7927], ["O", 0.3627, 0.2081, 0.64], ["N", 0.1903, 0.7941, 0.8502], ["Ta", 0.9594, 0.1311, 0.7438], ["O", 0.0995, 0.7433, 0.7418], ["O", 0.6391, 0.3194, 0.9631], ["N", 0.9289, 0.7716, 0.8519], ["Ga", 0.3568, 0.8641, 0.8268], ["O", 0.326, 0.6814, 0.639], ["N", 0.6297, 0.6802, 0.698], ["O", 0.7575, 0.8992, 0.8324], ["O", 0.4652, 0.1556, 0.6936], ["O", 0.5026, 0.8618, 0.8], ["Ga", 0.4474, 0.2435, 0.8767], ["N", 0.1732, 0.8406, 0.6416], ["N", 0.3409, 0.5011, 0.9137], ["Ta", 0.5442, 0.3449, 0.823], ["Ta", 0.3277, 0.828, 0.6585], ["O", 0.0516, 0.0836, 0.8641], ["O", 0.3246, 0.5926, 0.7038], ["N", 0.6653, 0.5394, 0.8157], ["O", 0.1813, 0.3041, 0.6403], ["Ta", 0.7914, 0.8182, 0.9372], ["O", 0.8258, 0.173, 0.6414], ["O", 0.423, 0.2248, 0.7922], ["Ga", 0.8188, 0.2878, 0.845], ["O", 0.9021, 0.0705, 0.7821], ["O", 0.1603, 0.051, 0.6942], ["N", 0.8248, 0.6892, 0.6429], ["Ga", 0.6606, 0.016, 0.6582], ["N", 0.5301, 0.0158, 0.9597], ["O", 0.269, 0.054, 0.7441], ["Ta", 0.4838, 0.8373, 0.9428], ["N", 0.1632, 0.1805, 0.9168], ["Ta", 0.806, 0.5822, 0.7836], ["Ga", 0.5299, 0.2641, 0.7573], ["Ga", 0.6876, 0.1135, 0.7246], ["O", 0.8217, 0.7633, 0.7943], ["O", 0.9682, 0.6088, 0.8004], ["Ga", 0.7066, 0.4954, 0.6541], ["O", 0.1908, 0.364, 0.962], ["O", 0.0387, 0.3535, 0.9103], ["O", 0.301, 0.1531, 0.9604], ["Ga", 0.097, 0.9096, 0.7253], ["Ta", 0.7457, 0.7263, 0.8375], ["N", 0.7459, 0.1745, 0.8141], ["Ta", 0.8929, 0.3508, 0.6728], ["Ta", 0.1887, 0.651, 0.7261], ["N", 0.3331, 0.677, 0.9591], ["O", 0.0125, 0.5182, 0.7046], ["O", 0.4928, 0.4595, 0.9609], ["O", 0.7788, 0.4554, 0.6861], ["N", 0.6537, 0.826, 0.9594], ["Ga", 0.4944, 0.169, 0.6561], ["Ga", 0.363, 0.3738, 0.6567], ["O", 0.6949, 0.3683, 0.7825], ["O", 0.786, 0.3886, 0.9197], ["Ta", 0.3044, 0.442, 0.7299], ["Ga", 0.6638, 0.7078, 0.6587], ["Ga", 0.2615, 0.0527, 0.784], ["O", 0.8713, 0.1891, 0.8709], ["O", 0.0294, 0.3109, 0.6819], ["Ga", 0.7578, 0.2293, 0.7771], ["O", 0.669, 0.9349, 0.7321], ["N", 0.8618, 0.236, 0.7443], ["Ga", 0.0092, 0.6613, 0.9473], ["O", 0.6081, 0.2732, 0.8526], ["N", 0.93, 0.468, 0.8573], ["Ta", 0.0846, 0.1611, 0.6756], ["N", 0.4946, 0.0084, 0.6409], ["O", 0.5193, 0.9487, 0.8494], ["N", 0.5375, 0.5153, 0.6432], ["N", 0.785, 0.5866, 0.7426], ["Ga", 0.6638, 0.9856, 0.8205], ["O", 0.4156, 0.3463, 0.8468], ["O", 0.7227, 0.1646, 0.6869], ["O", 0.308, 0.0725, 0.8634], ["Ta", 0.1435, 0.015, 0.938], ["Ga", 0.9572, 0.9431, 0.788], ["Ta", 0.1161, 0.9618, 0.8506], ["Ga", 0.0096, 0.8279, 0.6578], ["Ga", 0.5151, 0.6197, 0.897], ["O", 0.8593, 0.974, 0.9094], ["Ga", 0.0004, 0.6427, 0.8407], ["O", 0.1524, 0.2603, 0.7452], ["O", 0.9642, 0.4645, 0.6409], ["O", 0.5664, 0.8117, 0.9059], ["Ta", 0.9862, 0.1503, 0.894], ["Ta", 0.3471, 0.3433, 0.9317], ["O", 0.0172, 0.0074, 0.6449], ["Ga", 0.2013, 0.7975, 0.8916], ["O", 0.6785, 0.6424, 0.9153], ["O", 0.6764, 0.8634, 0.6404], ["N", 0.2766, 0.3172, 0.693], ["O", 0.1909, 0.5066, 0.7491], ["Ga", 0.3402, 0.1919, 0.7112], ["O", 0.9865, 0.9517, 0.7482], ["O", 0.9794, 0.7809, 0.6963], ["N", 0.8322, 0.6527, 0.9552], ["Ga", 0.9411, 0.4471, 0.8961], ["O", 0.1535, 0.8419, 0.9594], ["O", 0.8277, 0.1888, 0.9604], ["Ta", 0.5292, 0.7654, 0.7158]]}, "structure_after_r2scan": {"lattice_angstrom": [[9.567, 5.524, 0.0], [-9.567, 5.524, 0.0], [0.0, 0.0, 46.663]], "sites_fractional": [["Ga", 0.9987, 0.4994, 0.6019], ["Ga", 0.1682, 0.8358, 0.6012], ["Ga", 0.0035, 0.0041, 0.6031], ["Ga", 0.1678, 0.3313, 0.6016], ["Ga", 0.3326, 0.6662, 0.5996], ["Ga", 0.3353, 0.171, 0.6006], ["Ga", 0.5088, 0.5044, 0.6018], ["Ga", 0.6689, 0.8402, 0.6002], ["Ga", 0.4995, 0.0024, 0.6], ["Ga", 0.6668, 0.3311, 0.5986], ["Ga", 0.8339, 0.6736, 0.6017], ["Ga", 0.8366, 0.1711, 0.6018], ["N", 0.1639, 0.6653, 0.5873], ["N", 0.3338, 0.0036, 0.5868], ["N", 0.167, 0.1657, 0.5873], ["N", 0.3365, 0.4995, 0.5885], ["N", 0.5001, 0.835, 0.5868], ["N", 0.5026, 0.3367, 0.5864], ["N", 0.6682, 0.673, 0.587], ["N", 0.8387, 0.0052, 0.5881], ["N", 0.6692, 0.1664, 0.5865], ["N", 0.8338, 0.5039, 0.588], ["N", 0.0014, 0.8377, 0.588], ["N", 0.0036, 0.3356, 0.5879], ["Ga", 0.1657, 0.6663, 0.5457], ["Ga", 0.3333, 0.0006, 0.5455], ["Ga", 0.1663, 0.1659, 0.5457], ["Ga", 0.3339, 0.4995, 0.5461], ["Ga", 0.5002, 0.8337, 0.5453], ["Ga", 0.5, 0.3338, 0.5452], ["Ga", 0.6668, 0.6673, 0.5456], ["Ga", 0.8349, 0.0011, 0.546], ["Ga", 0.6671, 0.1663, 0.5452], ["Ga", 0.8339, 0.5012, 0.5459], ["Ga", 0.0002, 0.8344, 0.5461], ["Ga", 0.0006, 0.3337, 0.546], ["N", 0.0, 0.5, 0.5319], ["N", 0.1667, 0.8333, 0.5319], ["N", 0.0, 0.0, 0.5319], ["N", 0.1667, 0.3333, 0.5319], ["N", 0.3333, 0.6667, 0.5319], ["N", 0.3333, 0.1667, 0.5319], ["N", 0.5, 0.5, 0.5319], ["N", 0.6667, 0.8333, 0.5319], ["N", 0.5, 0.0, 0.5319], ["N", 0.6667, 0.3333, 0.5319], ["N", 0.8333, 0.6667, 0.5319], ["N", 0.8333, 0.1667, 0.5319], ["Ga", 0.0, 0.5, 0.49], ["Ga", 0.1667, 0.8333, 0.49], ["Ga", 0.0, 0.0, 0.49], ["Ga", 0.1667, 0.3333, 0.49], ["Ga", 0.3333, 0.6667, 0.49], ["Ga", 0.3333, 0.1667, 0.49], ["Ga", 0.5, 0.5, 0.49], ["Ga", 0.6667, 0.8333, 0.49], ["Ga", 0.5, 0.0, 0.49], ["Ga", 0.6667, 0.3333, 0.49], ["Ga", 0.8333, 0.6667, 0.49], ["Ga", 0.8333, 0.1667, 0.49], ["N", 0.1667, 0.6667, 0.4762], ["N", 0.3333, 1.0, 0.4762], ["N", 0.1667, 0.1667, 0.4762], ["N", 0.3333, 0.5, 0.4762], ["N", 0.5, 0.8333, 0.4762], ["N", 0.5, 0.3333, 0.4762], ["N", 0.6667, 0.6667, 0.4762], ["N", 0.8333, 1.0, 0.4762], ["N", 0.6667, 0.1667, 0.4762], ["N", 0.8333, 0.5, 0.4762], ["N", 0.0, 0.8333, 0.4762], ["N", 1.0, 0.3333, 0.4762], ["Ga", 0.1667, 0.6667, 0.4343], ["Ga", 0.3333, 1.0, 0.4343], ["Ga", 0.1667, 0.1667, 0.4343], ["Ga", 0.3333, 0.5, 0.4343], ["Ga", 0.5, 0.8333, 0.4343], ["Ga", 0.5, 0.3333, 0.4343], ["Ga", 0.6667, 0.6667, 0.4343], ["Ga", 0.8333, 1.0, 0.4343], ["Ga", 0.6667, 0.1667, 0.4343], ["Ga", 0.8333, 0.5, 0.4343], ["Ga", 0.0, 0.8333, 0.4343], ["Ga", 1.0, 0.3333, 0.4343], ["N", 0.0, 0.5, 0.4206], ["N", 0.1667, 0.8333, 0.4206], ["N", 0.0, 0.0, 0.4206], ["N", 0.1667, 0.3333, 0.4206], ["N", 0.3333, 0.6667, 0.4206], ["N", 0.3333, 0.1667, 0.4206], ["N", 0.5, 0.5, 0.4206], ["N", 0.6667, 0.8333, 0.4206], ["N", 0.5, 0.0, 0.4206], ["N", 0.6667, 0.3333, 0.4206], ["N", 0.8333, 0.6667, 0.4206], ["N", 0.8333, 0.1667, 0.4206], ["Ga", 0.0, 0.5, 0.3786], ["Ga", 0.1667, 0.8333, 0.3786], ["Ga", 0.0, 0.0, 0.3786], ["Ga", 0.1667, 0.3333, 0.3786], ["Ga", 0.3333, 0.6667, 0.3786], ["Ga", 0.3333, 0.1667, 0.3786], ["Ga", 0.5, 0.5, 0.3786], ["Ga", 0.6667, 0.8333, 0.3786], ["Ga", 0.5, 0.0, 0.3786], ["Ga", 0.6667, 0.3333, 0.3786], ["Ga", 0.8333, 0.6667, 0.3786], ["Ga", 0.8333, 0.1667, 0.3786], ["N", 0.1667, 0.6667, 0.3649], ["N", 0.3333, 1.0, 0.3649], ["N", 0.1667, 0.1667, 0.3649], ["N", 0.3333, 0.5, 0.3649], ["N", 0.5, 0.8333, 0.3649], ["N", 0.5, 0.3333, 0.3649], ["N", 0.6667, 0.6667, 0.3649], ["N", 0.8333, 1.0, 0.3649], ["N", 0.6667, 0.1667, 0.3649], ["N", 0.8333, 0.5, 0.3649], ["N", 0.0, 0.8333, 0.3649], ["N", 1.0, 0.3333, 0.3649], ["H", 0.3333, 1.0, 0.3431], ["H", 0.1667, 0.1667, 0.3431], ["H", 0.3333, 0.5, 0.3431], ["H", 0.5, 0.8333, 0.3431], ["H", 0.6667, 0.6667, 0.3431], ["H", 0.6667, 0.1667, 0.3431], ["H", 0.8333, 0.5, 0.3431], ["H", 0.0, 0.8333, 0.3431], ["H", 1.0, 0.3333, 0.3431], ["Ga", 0.0019, 0.4973, 0.0007], ["Ga", 0.1661, 0.8328, 0.0001], ["Ga", 0.9933, 0.9912, 0.9991], ["Ga", 0.1673, 0.3326, 0.0022], ["Ga", 0.3306, 0.6669, 0.0002], ["Ga", 0.3314, 0.1641, 0.0004], ["Ga", 0.4982, 0.4955, 0.9994], ["Ga", 0.6637, 0.83, 0.0003], ["Ga", 0.5018, 0.0014, 0.0], ["Ga", 0.6627, 0.3313, 0.0025], ["Ga", 0.833, 0.6619, 0.9975], ["Ga", 0.8334, 0.1665, 0.0007], ["N", 0.1667, 0.6681, 0.0146], ["N", 0.3334, 0.9991, 0.0134], ["N", 0.1616, 0.1614, 0.0131], ["N", 0.3349, 0.501, 0.0139], ["N", 0.4991, 0.8326, 0.0142], ["N", 0.495, 0.3292, 0.0148], ["N", 0.6665, 0.6626, 0.0128], ["N", 0.8315, 0.9984, 0.0133], ["N", 0.6676, 0.1665, 0.0147], ["N", 0.8331, 0.4976, 0.0136], ["N", 0.9968, 0.8282, 0.0139], ["N", 0.0001, 0.3303, 0.0144], ["Ga", 0.1671, 0.6675, 0.0558], ["Ga", 0.3334, 0.9996, 0.0554], ["Ga", 0.1656, 0.1654, 0.0554], ["Ga", 0.3345, 0.5011, 0.0556], ["Ga", 0.4998, 0.8332, 0.0556], ["Ga", 0.4989, 0.3329, 0.0561], ["Ga", 0.6672, 0.6659, 0.0549], ["Ga", 0.8334, 0.9999, 0.0554], ["Ga", 0.6667, 0.1664, 0.0561], ["Ga", 0.8339, 0.5009, 0.0554], ["Ga", 0.9992, 0.8321, 0.0553], ["Ga", 0.9998, 0.3331, 0.056], ["N", 0.0, 0.5, 0.0694], ["N", 0.1667, 0.8333, 0.0694], ["N", 0.0, 0.0, 0.0694], ["N", 0.1667, 0.3333, 0.0694], ["N", 0.3333, 0.6667, 0.0694], ["N", 0.3333, 0.1667, 0.0694], ["N", 0.5, 0.5, 0.0694], ["N", 0.6667, 0.8333, 0.0694], ["N", 0.5, 0.0, 0.0694], ["N", 0.6667, 0.3333, 0.0694], ["N", 0.8333, 0.6667, 0.0694], ["N", 0.8333, 0.1667, 0.0694], ["Ga", 0.0, 0.5, 0.1113], ["Ga", 0.1667, 0.8333, 0.1113], ["Ga", 0.0, 0.0, 0.1113], ["Ga", 0.1667, 0.3333, 0.1113], ["Ga", 0.3333, 0.6667, 0.1113], ["Ga", 0.3333, 0.1667, 0.1113], ["Ga", 0.5, 0.5, 0.1113], ["Ga", 0.6667, 0.8333, 0.1113], ["Ga", 0.5, 0.0, 0.1113], ["Ga", 0.6667, 0.3333, 0.1113], ["Ga", 0.8333, 0.6667, 0.1113], ["Ga", 0.8333, 0.1667, 0.1113], ["N", 0.1667, 0.6667, 0.125], ["N", 0.3333, 1.0, 0.125], ["N", 0.1667, 0.1667, 0.125], ["N", 0.3333, 0.5, 0.125], ["N", 0.5, 0.8333, 0.125], ["N", 0.5, 0.3333, 0.125], ["N", 0.6667, 0.6667, 0.125], ["N", 0.8333, 1.0, 0.125], ["N", 0.6667, 0.1667, 0.125], ["N", 0.8333, 0.5, 0.125], ["N", 0.0, 0.8333, 0.125], ["N", 1.0, 0.3333, 0.125], ["Ga", 0.1667, 0.6667, 0.167], ["Ga", 0.3333, 1.0, 0.167], ["Ga", 0.1667, 0.1667, 0.167], ["Ga", 0.3333, 0.5, 0.167], ["Ga", 0.5, 0.8333, 0.167], ["Ga", 0.5, 0.3333, 0.167], ["Ga", 0.6667, 0.6667, 0.167], ["Ga", 0.8333, 1.0, 0.167], ["Ga", 0.6667, 0.1667, 0.167], ["Ga", 0.8333, 0.5, 0.167], ["Ga", 0.0, 0.8333, 0.167], ["Ga", 1.0, 0.3333, 0.167], ["N", 0.0, 0.5, 0.1807], ["N", 0.1667, 0.8333, 0.1807], ["N", 0.0, 0.0, 0.1807], ["N", 0.1667, 0.3333, 0.1807], ["N", 0.3333, 0.6667, 0.1807], ["N", 0.3333, 0.1667, 0.1807], ["N", 0.5, 0.5, 0.1807], ["N", 0.6667, 0.8333, 0.1807], ["N", 0.5, 0.0, 0.1807], ["N", 0.6667, 0.3333, 0.1807], ["N", 0.8333, 0.6667, 0.1807], ["N", 0.8333, 0.1667, 0.1807], ["Ga", 0.0, 0.5, 0.2226], ["Ga", 0.1667, 0.8333, 0.2226], ["Ga", 0.0, 0.0, 0.2226], ["Ga", 0.1667, 0.3333, 0.2226], ["Ga", 0.3333, 0.6667, 0.2226], ["Ga", 0.3333, 0.1667, 0.2226], ["Ga", 0.5, 0.5, 0.2226], ["Ga", 0.6667, 0.8333, 0.2226], ["Ga", 0.5, 0.0, 0.2226], ["Ga", 0.6667, 0.3333, 0.2226], ["Ga", 0.8333, 0.6667, 0.2226], ["Ga", 0.8333, 0.1667, 0.2226], ["N", 0.1667, 0.6667, 0.2363], ["N", 0.3333, 1.0, 0.2363], ["N", 0.1667, 0.1667, 0.2363], ["N", 0.3333, 0.5, 0.2363], ["N", 0.5, 0.8333, 0.2363], ["N", 0.5, 0.3333, 0.2363], ["N", 0.6667, 0.6667, 0.2363], ["N", 0.8333, 1.0, 0.2363], ["N", 0.6667, 0.1667, 0.2363], ["N", 0.8333, 0.5, 0.2363], ["N", 0.0, 0.8333, 0.2363], ["N", 1.0, 0.3333, 0.2363], ["H", 0.3333, 1.0, 0.2582], ["H", 0.1667, 0.1667, 0.2582], ["H", 0.3333, 0.5, 0.2582], ["H", 0.5, 0.8333, 0.2582], ["H", 0.6667, 0.6667, 0.2582], ["H", 0.6667, 0.1667, 0.2582], ["H", 0.8333, 0.5, 0.2582], ["H", 0.0, 0.8333, 0.2582], ["H", 1.0, 0.3333, 0.2582], ["Ga", 0.6691, 0.4716, 0.9355], ["Ga", 0.4547, 0.9279, 0.7674], ["O", 0.4806, 0.5959, 0.7445], ["O", 0.9348, 0.0675, 0.7019], ["O", 0.6461, 0.0981, 0.9063], ["N", 0.5724, 0.114, 0.7544], ["N", 0.4611, 0.3552, 0.735], ["O", 0.3821, 0.7844, 0.7412], ["O", 0.0841, 0.6262, 0.9107], ["O", 0.5919, 0.6403, 0.8615], ["Ga", 0.6119, 0.5432, 0.7266], ["Ga", 0.5411, 0.94, 0.8859], ["O", 0.1185, 0.8962, 0.905], ["Ta", 0.6885, 0.1943, 0.941], ["N", 0.1144, 0.9916, 0.8096], ["O", 0.5165, 0.861, 0.6833], ["Ta", 0.174, 0.4912, 0.9391], ["N", 0.0392, 0.5154, 0.9614], ["O", 0.6606, 0.3183, 0.6389], ["O", 0.3744, 0.8597, 0.9078], ["O", 0.2468, 0.7794, 0.6942], ["Ga", 0.9015, 0.598, 0.7118], ["N", 0.9712, 0.9495, 0.9584], ["N", 0.4936, 0.3299, 0.911], ["O", 0.3178, 0.9214, 0.7922], ["O", 0.3625, 0.204, 0.6399], ["N", 0.1909, 0.7894, 0.8497], ["Ta", 0.9569, 0.1254, 0.7431], ["O", 0.0974, 0.7363, 0.7412], ["O", 0.6395, 0.3144, 0.963], ["N", 0.9299, 0.7671, 0.8515], ["Ga", 0.3571, 0.8598, 0.8261], ["O", 0.3267, 0.6797, 0.6389], ["N", 0.6307, 0.6779, 0.698], ["O", 0.7546, 0.8921, 0.8326], ["O", 0.4651, 0.1528, 0.6936], ["O", 0.5032, 0.8579, 0.7993], ["Ga", 0.4472, 0.2373, 0.8761], ["N", 0.1731, 0.8376, 0.6416], ["N", 0.3406, 0.4969, 0.9135], ["Ta", 0.5406, 0.3387, 0.8226], ["Ta", 0.3269, 0.8244, 0.6585], ["O", 0.0512, 0.0761, 0.8637], ["O", 0.3235, 0.5868, 0.7036], ["N", 0.6646, 0.5332, 0.8155], ["O", 0.1811, 0.301, 0.6402], ["Ta", 0.7899, 0.8142, 0.9368], ["O", 0.8264, 0.1681, 0.6412], ["O", 0.4189, 0.2176, 0.792], ["Ga", 0.8209, 0.2828, 0.8442], ["O", 0.8974, 0.0625, 0.7812], ["O", 0.1589, 0.0484, 0.6938], ["N", 0.8249, 0.6856, 0.6429], ["Ga", 0.6604, 0.0119, 0.6581], ["N", 0.5303, 0.0117, 0.9597], ["O", 0.2673, 0.0471, 0.7435], ["Ta", 0.4837, 0.8346, 0.9419], ["N", 0.1624, 0.1769, 0.9171], ["Ta", 0.8054, 0.5749, 0.7834], ["Ga", 0.527, 0.2589, 0.7573], ["Ga", 0.6855, 0.1098, 0.7242], ["O", 0.819, 0.7558, 0.7941], ["O", 0.9682, 0.6032, 0.8002], ["Ga", 0.7068, 0.4924, 0.6542], ["O", 0.1903, 0.3621, 0.9621], ["O", 0.0391, 0.3509, 0.9101], ["O", 0.2994, 0.1485, 0.9605], ["Ga", 0.0965, 0.9048, 0.7248], ["Ta", 0.7465, 0.7207, 0.8369], ["N", 0.7482, 0.1694, 0.8135], ["Ta", 0.8929, 0.348, 0.6729], ["Ta", 0.1884, 0.6442, 0.726], ["N", 0.3354, 0.6763, 0.959], ["O", 0.0124, 0.5129, 0.7041], ["O", 0.492, 0.454, 0.9608], ["O", 0.779, 0.4525, 0.686], ["N", 0.6544, 0.8236, 0.9593], ["Ga", 0.4952, 0.1661, 0.6562], ["Ga", 0.3626, 0.3694, 0.6565], ["O", 0.6926, 0.3623, 0.7825], ["O", 0.7862, 0.3843, 0.9194], ["Ta", 0.3042, 0.435, 0.7294], ["Ga", 0.664, 0.7045, 0.6588], ["Ga", 0.2588, 0.046, 0.7832], ["O", 0.8723, 0.1846, 0.8704], ["O", 0.0279, 0.3055, 0.682], ["Ga", 0.7557, 0.2236, 0.7766], ["O", 0.6685, 0.9322, 0.7321], ["N", 0.8604, 0.2308, 0.7437], ["Ga", 0.0108, 0.6599, 0.9467], ["O", 0.6054, 0.2667, 0.8519], ["N", 0.9297, 0.4627, 0.8569], ["Ta", 0.0816, 0.156, 0.6752], ["N", 0.4949, 0.0053, 0.641], ["O", 0.5198, 0.9451, 0.8488], ["N", 0.5379, 0.512, 0.6433], ["N", 0.7844, 0.5812, 0.7425], ["Ga", 0.6644, 0.9804, 0.8197], ["O", 0.413, 0.341, 0.8467], ["O", 0.7216, 0.1619, 0.6864], ["O", 0.3057, 0.0654, 0.8634], ["Ta", 0.1427, 0.0096, 0.9381], ["Ga", 0.953, 0.9355, 0.787], ["Ta", 0.1162, 0.9551, 0.8493], ["Ga", 0.009, 0.8246, 0.6577], ["Ga", 0.5154, 0.6145, 0.8965], ["O", 0.8607, 0.9714, 0.9091], ["Ga", 0.0009, 0.6377, 0.8401], ["O", 0.1502, 0.2541, 0.7447], ["O", 0.9644, 0.4609, 0.6408], ["O", 0.569, 0.8067, 0.9055], ["Ta", 0.9881, 0.1455, 0.893], ["Ta", 0.3475, 0.3384, 0.9314], ["O", 0.0154, 0.0035, 0.6445], ["Ga", 0.202, 0.7946, 0.8908], ["O", 0.6772, 0.6369, 0.9157], ["O", 0.6757, 0.8595, 0.6403], ["N", 0.2765, 0.3136, 0.6926], ["O", 0.1903, 0.5007, 0.7486], ["Ga", 0.339, 0.1879, 0.7111], ["O", 0.9841, 0.9449, 0.7474], ["O", 0.9796, 0.7765, 0.6959], ["N", 0.8325, 0.6495, 0.9553], ["Ga", 0.9416, 0.4429, 0.8956], ["O", 0.1536, 0.8397, 0.9599], ["O", 0.8285, 0.186, 0.9606], ["Ta", 0.5293, 0.7622, 0.716]]}, "definitions": "The barrier for holes is the channel's valence edge less the insulator's, and that for electrons is the insulator's conduction edge less the channel's. By our own rule, the glass's valence edge passes over one filled level for every 20 anions, which in oxides usually puts it 0.2 to 0.7 eV under the highest, and with nitrogen can put it further. Its conduction edge passes over up to as many empty levels that are spread over fewer than ten atoms.", "run_times": ["r²SCAN and HSE06 on the channel's crystal (4 atoms): 11 s on 16 vCPUs (Intel Xeon).", "melt, quench and vibrations of the glass with PET-MAD, 6 runs (114 atoms): 1,334 to 2,526 s each on 4 vCPUs (AMD EPYC, Intel Xeon).", "r²SCAN relaxation of the glass in the DFT code, 6 runs (114 atoms): 153 to 945 s each on 16 vCPUs (Intel Xeon).", "levels of the glass in the DFT code, once with HSE06 and twice with dielectric-dependent PBE0, 6 runs (114 atoms): 460 to 992 s each on 16 vCPUs (Intel Xeon).", "melt and quench of the insulator on the channel with PET-MAD, 10 runs (295 atoms): 1,318 to 2,660 s each on 16 vCPUs (AMD EPYC).", "r²SCAN relaxation of the stack in the DFT code, 10 runs (385 atoms): 457 to 805 s each on 16 vCPUs (Intel Xeon)."]}